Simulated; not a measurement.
{"material": "amorphous Zr₀.₉Ta₀.₁O₂.₀₅ on 4H-SiC", "family": "amorphous insulators on GaN and silicon carbide", "design": {"channel": "4H-SiC", "host": "Zr", "guest": "Ta", "share": 0.1, "nitrogen": 0}, "what": "one cell of amorphous Zr₀.₉Ta₀.₁O₂.₀₅", "formula": "Ta4Zr31O72", "method": "Quenched from the melt with the learned potential PET-MAD, which also gave the vibrations, and relaxed with its cell in r²SCAN (our DFT code). The gap with vibrations is from one snapshot, so its difference from the gap at rest is noisy. A gap is at Γ. It passes over one filled level for every 20 anions, and up to as many empty ones that are spread over fewer than ten atoms. The optical permittivity is from r²SCAN in VASP.", "check_against_measurements": {"summary": "Barriers for holes were compared with 18 photoemission values from three groups, mostly of simple oxides on GaN. A change of insulator within one group's values was 0.63 eV off, against 1.03 eV for predicting no change, but among the metal oxides alone it was hardly better than predicting no change. Barriers for electrons failed the same check (1.6 eV off, no better than no change), and oxynitrides, the interface's own dipole and the other properties are unchecked.", "properties": {"barrier for holes": {"bar": "missed, with an error in a change of 0.63 eV, where 0.5 was allowed and predicting no change gives 1.03", "least_change_taken_as_resolved": "0.65 eV"}}, "failed": {"barrier for electrons": "an error in a change of 1.63 eV, against a bar of 0.50 and 1.60 for predicting no change"}}, "known_limit": "Against 12 measured cases on GaN and SiC, ten of this method's conduction edges were within about 0.8 eV, as often high as low. MgO's was about 3 eV too low, and that of an oxide of Al and Ti 1.5 eV too high. So a change in the barrier for electrons between insulators was no better than predicting none.", "caveats": ["By our own rule, a cell is partly crystallised if its cations' strongest Bragg peak is over half a perfect crystal's. Glassy ones have 0.15 to 0.4 of it, and some lie between.", "The hybrid's gaps of these glasses can miss those of real films by about 2 eV either way. Silica's is 9.9 eV against a measured 8.9 (Afanas'ev and Stesmans, 2000), and MgO's barriers on GaN are 2.3 eV for holes and 0.1 for electrons, against a measured 1.2 and 2.8 (Supardan and colleagues, 2019)."], "quench_ps": 14.1, "partly_crystallised": false, "density_g_cm3": 5.627, "optical_permittivity_zz": 4.576, "gap_ev": {"r2scan": 4.307, "hse06": 5.395, "dielectric_dependent_pbe0": 5.865, "dielectric_dependent_pbe0_with_vibrations": 5.547}, "cations": {"Ta": {"anions_around": 5.5, "median_bond_angstrom": 1.971}, "Zr": {"anions_around": 6.839, "median_bond_angstrom": 2.139}}, "largest_force_left_ev_angstrom": 0.057, "structure_from_learned_potential": {"lattice_angstrom": [[11.208, 0.0, 0.0], [0.0, 11.208, 0.0], [0.0, 0.0, 11.208]], "sites_fractional": [["Zr", 0.1548, 0.8527, 0.7977], ["Ta", 0.0909, 0.573, 0.3554], ["Zr", 0.9138, 0.0456, 0.412], ["O", 0.2511, 0.1585, 0.444], ["Zr", 0.4262, 0.6627, 0.7983], ["O", 0.5028, 0.7774, 0.9232], ["Zr", 0.4354, 0.5442, 0.1108], ["O", 0.3041, 0.543, 0.7031], ["O", 0.5595, 0.5605, 0.725], ["O", 0.9512, 0.9108, 0.5321], ["O", 0.6604, 0.2001, 0.6448], ["Zr", 0.5495, 0.3951, 0.8638], ["O", 0.4589, 0.2138, 0.5], ["O", 0.1897, 0.2531, 0.2407], ["O", 0.2695, 0.9732, 0.8918], ["O", 0.2615, 0.1874, 0.7124], ["O", 0.313, 0.9304, 0.426], ["O", 0.9727, 0.4561, 0.3455], ["Ta", 0.268, 0.36, 0.7246], ["Zr", 0.0472, 0.5887, 0.701], ["Ta", 0.7241, 0.3865, 0.1421], ["Zr", 0.5094, 0.1345, 0.1136], ["O", 0.4596, 0.6685, 0.4736], ["O", 0.3057, 0.3155, 0.8954], ["Zr", 0.586, 0.1022, 0.3973], ["O", 0.1246, 0.7534, 0.6454], ["O", 0.8897, 0.3936, 0.5891], ["Zr", 0.2613, 0.3269, 0.0807], ["Zr", 0.6846, 0.8215, 0.922], ["O", 0.3421, 0.9242, 0.1953], ["O", 0.8689, 0.8839, 0.9654], ["O", 0.094, 0.2946, 0.0186], ["O", 0.5137, 0.6229, 0.2546], ["O", 0.7567, 0.7118, 0.342], ["O", 0.7021, 0.3856, 0.7629], ["O", 0.6374, 0.8646, 0.714], ["Zr", 0.5372, 0.8175, 0.5631], ["O", 0.0105, 0.7196, 0.414], ["Zr", 0.621, 0.5931, 0.4003], ["Zr", 0.2444, 0.0578, 0.2852], ["O", 0.2794, 0.7362, 0.8958], ["O", 0.8243, 0.0619, 0.7139], ["O", 0.4011, 0.7847, 0.6692], ["O", 0.4522, 0.3461, 0.7176], ["Zr", 0.975, 0.3999, 0.9189], ["Zr", 0.336, 0.3107, 0.3765], ["O", 0.4541, 0.0711, 0.7424], ["O", 0.7403, 0.9819, 0.4247], ["O", 0.5461, 0.8424, 0.3628], ["O", 0.9193, 0.0931, 0.0431], ["Zr", 0.7008, 0.8695, 0.2551], ["O", 0.0269, 0.9776, 0.8309], ["O", 0.9006, 0.5033, 0.7947], ["O", 0.8831, 0.9216, 0.2495], ["O", 0.0922, 0.9917, 0.3759], ["O", 0.7298, 0.4591, 0.2914], ["O", 0.4626, 0.4431, 0.4484], ["O", 0.4072, 0.3796, 0.1879], ["O", 0.2725, 0.3676, 0.5542], ["O", 0.104, 0.0538, 0.1593], ["Zr", 0.3387, 0.069, 0.5796], ["O", 0.4436, 0.5269, 0.9278], ["O", 0.2589, 0.5075, 0.0598], ["Zr", 0.3867, 0.7756, 0.3047], ["Zr", 0.0104, 0.2095, 0.1537], ["Zr", 0.7463, 0.5657, 0.7046], ["O", 0.7023, 0.0138, 0.8939], ["O", 0.427, 0.1521, 0.2864], ["O", 0.6927, 0.4704, 0.5195], ["O", 0.3303, 0.158, 0.0679], ["O", 0.5237, 0.0011, 0.5445], ["O", 0.8936, 0.6533, 0.6232], ["Zr", 0.8328, 0.2517, 0.6851], ["Zr", 0.3125, 0.5567, 0.5155], ["Zr", 0.9857, 0.9235, 0.1005], ["O", 0.6225, 0.469, 0.0414], ["O", 0.1022, 0.6426, 0.2061], ["O", 0.6754, 0.2535, 0.42], ["O", 0.9066, 0.2092, 0.299], ["O", 0.871, 0.3437, 0.0742], ["O", 0.8937, 0.1854, 0.5215], ["O", 0.1233, 0.5507, 0.5356], ["O", 0.9073, 0.2249, 0.8485], ["O", 0.525, 0.2338, 0.9433], ["O", 0.0687, 0.6925, 0.8497], ["Zr", 0.1453, 0.6498, 0.026], ["Zr", 0.5673, 0.3438, 0.5699], ["Ta", 0.8815, 0.0441, 0.8754], ["Zr", 0.1449, 0.8551, 0.4933], ["O", 0.2436, 0.7089, 0.4076], ["O", 0.6715, 0.8036, 0.0986], ["O", 0.2079, 0.958, 0.6372], ["O", 0.1282, 0.8332, 0.0465], ["O", 0.4782, 0.0041, 0.9941], ["O", 0.2436, 0.4803, 0.3529], ["Zr", 0.3599, 0.8655, 0.0131], ["Zr", 0.359, 0.1331, 0.8799], ["O", 0.7368, 0.6768, 0.8431], ["O", 0.1134, 0.4171, 0.7786], ["Zr", 0.6305, 0.0391, 0.7266], ["O", 0.0127, 0.535, 0.0154], ["Zr", 0.8443, 0.3488, 0.424], ["Zr", 0.856, 0.7656, 0.4911], ["O", 0.6489, 0.2465, 0.1603], ["O", 0.6816, 0.7008, 0.5514], ["O", 0.614, 0.0302, 0.2264], ["O", 0.3485, 0.71, 0.1293]]}, "structure_after_r2scan": {"lattice_angstrom": [[11.236, 0.285, 0.203], [0.285, 11.112, -0.017], [0.203, -0.017, 11.128]], "sites_fractional": [["Zr", 0.1681, 0.8531, 0.7821], ["Ta", 0.0825, 0.5749, 0.3528], ["Zr", 0.9068, 0.0519, 0.4131], ["O", 0.2468, 0.165, 0.4329], ["Zr", 0.4283, 0.6371, 0.8008], ["O", 0.4945, 0.7371, 0.9468], ["Zr", 0.4342, 0.5442, 0.1059], ["O", 0.3035, 0.5471, 0.6986], ["O", 0.5731, 0.5126, 0.7184], ["O", 0.953, 0.9199, 0.5327], ["O", 0.6509, 0.2443, 0.6984], ["Zr", 0.5748, 0.376, 0.8538], ["O", 0.4561, 0.2199, 0.4919], ["O", 0.1899, 0.2606, 0.2345], ["O", 0.2683, 0.9693, 0.8862], ["O", 0.2501, 0.188, 0.707], ["O", 0.3012, 0.9284, 0.4019], ["O", 0.9661, 0.4596, 0.3551], ["Ta", 0.2664, 0.3618, 0.72], ["Zr", 0.0523, 0.5997, 0.7011], ["Ta", 0.7119, 0.3677, 0.1484], ["Zr", 0.5138, 0.104, 0.1017], ["O", 0.4511, 0.6818, 0.4887], ["O", 0.2932, 0.3061, 0.8918], ["Zr", 0.5834, 0.1038, 0.3895], ["O", 0.145, 0.7512, 0.6313], ["O", 0.8691, 0.403, 0.6068], ["Zr", 0.2608, 0.3316, 0.0724], ["Zr", 0.6533, 0.8188, 0.9221], ["O", 0.3693, 0.9342, 0.1804], ["O", 0.9096, 0.8859, 0.985], ["O", 0.0886, 0.3172, 0.0236], ["O", 0.5119, 0.6106, 0.2544], ["O", 0.7713, 0.7016, 0.3458], ["O", 0.7565, 0.3888, 0.8331], ["O", 0.6256, 0.8973, 0.7324], ["Zr", 0.5388, 0.831, 0.5822], ["O", 0.0113, 0.7304, 0.4126], ["Zr", 0.6172, 0.6092, 0.3976], ["Zr", 0.2503, 0.0642, 0.2721], ["O", 0.2807, 0.7209, 0.8942], ["O", 0.8062, 0.069, 0.7382], ["O", 0.4153, 0.7859, 0.7003], ["O", 0.442, 0.3391, 0.7198], ["Zr", 0.9537, 0.4095, 0.9152], ["Zr", 0.3333, 0.316, 0.3666], ["O", 0.4517, 0.0755, 0.7233], ["O", 0.737, 0.9792, 0.4304], ["O", 0.5642, 0.8106, 0.359], ["O", 0.9312, 0.0979, 0.0506], ["Zr", 0.7143, 0.8554, 0.2485], ["O", 0.0284, 0.9715, 0.8066], ["O", 0.9088, 0.5371, 0.7948], ["O", 0.8841, 0.92, 0.2576], ["O", 0.0838, 0.9995, 0.357], ["O", 0.7201, 0.4483, 0.2935], ["O", 0.4549, 0.4525, 0.4449], ["O", 0.4007, 0.3824, 0.1838], ["O", 0.27, 0.3715, 0.5494], ["O", 0.1227, 0.0671, 0.1428], ["Zr", 0.331, 0.0786, 0.5684], ["O", 0.446, 0.4964, 0.9221], ["O", 0.2563, 0.5137, 0.0534], ["Zr", 0.3926, 0.78, 0.3054], ["Zr", 0.013, 0.2226, 0.1539], ["Zr", 0.7586, 0.5603, 0.6961], ["O", 0.7185, 0.0038, 0.9317], ["O", 0.4281, 0.1508, 0.2769], ["O", 0.6877, 0.4774, 0.5154], ["O", 0.3428, 0.1546, 0.0587], ["O", 0.4978, 0.995, 0.5093], ["O", 0.8966, 0.6629, 0.6169], ["Zr", 0.8374, 0.249, 0.7019], ["Zr", 0.3045, 0.5653, 0.5086], ["Zr", 0.0065, 0.9304, 0.1198], ["O", 0.617, 0.4552, 0.0461], ["O", 0.0825, 0.6424, 0.2007], ["O", 0.6758, 0.2478, 0.4423], ["O", 0.8991, 0.2154, 0.3006], ["O", 0.8634, 0.3409, 0.0768], ["O", 0.8948, 0.192, 0.5301], ["O", 0.1168, 0.5517, 0.531], ["O", 0.9348, 0.2156, 0.8469], ["O", 0.5383, 0.2001, 0.9195], ["O", 0.0707, 0.7109, 0.845], ["Zr", 0.1331, 0.6496, 0.0204], ["Zr", 0.5555, 0.3524, 0.5635], ["Ta", 0.8938, 0.0364, 0.8905], ["Zr", 0.1393, 0.8601, 0.4799], ["O", 0.2414, 0.7088, 0.3942], ["O", 0.687, 0.7874, 0.0932], ["O", 0.2118, 0.9597, 0.6214], ["O", 0.1523, 0.8335, 0.0603], ["O", 0.4915, 0.9744, 0.9647], ["O", 0.2373, 0.4831, 0.3451], ["Zr", 0.3504, 0.8524, 0.0118], ["Zr", 0.3494, 0.1265, 0.8664], ["O", 0.7078, 0.6803, 0.8251], ["O", 0.1111, 0.4274, 0.7782], ["Zr", 0.6232, 0.07, 0.786], ["O", 0.9987, 0.544, 0.0083], ["Zr", 0.8367, 0.3562, 0.4336], ["Zr", 0.8511, 0.7787, 0.4926], ["O", 0.6365, 0.226, 0.1622], ["O", 0.6804, 0.7115, 0.5619], ["O", 0.6121, 0.0096, 0.2256], ["O", 0.3461, 0.71, 0.1413]]}, "run_times": ["r²SCAN and HSE06 on the channel's crystal in our DFT code (8 atoms): 8 s on 16 vCPUs (Intel Xeon).", "melt, quench and vibrations of the glass with PET-MAD, 6 runs (107 atoms): 2,308 to 2,404 s each on 4 vCPUs (AMD EPYC).", "r²SCAN relaxation of the glass in our DFT code, 6 runs (107 atoms): 113 to 614 s each on 16 vCPUs (AMD EPYC, Intel Xeon).", "levels of the glass in our DFT code, once with HSE06 and twice with dielectric-dependent PBE0, 6 runs (107 atoms): 336 to 632 s each on 16 vCPUs (AMD EPYC, Intel Xeon).", "melt and quench of the insulator on the channel with PET-MAD, 10 runs (287 atoms): 850 to 3,251 s each on 16 vCPUs (AMD EPYC, Intel Xeon).", "r²SCAN relaxation of the stack in our DFT code, 10 runs (383 atoms): 205 to 631 s each on 16 vCPUs (AMD EPYC, Intel Xeon)."]}